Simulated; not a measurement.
{"formula": "LiCaPuO5", "space_group": "C2/c", "property": "magnetic ground state among collinear orders", "method": {"name": "r²SCAN+U (U = 1 eV on Pu)", "program": "dft", "known_error": "Our tests don't give its error for the magnetic order of a compound of Np or Pu, and it can choose the wrong order, or give one to a crystal that really has none."}, "notes": ["The moments are spins alone, and a site's is that within a sphere whose radius is about 0.4 of its atom's shortest bond.", "A label such as O2 counts that element's sites, in the structure's order.", "The values with spin–orbit coupling rest on a further run, with no atom moved and the spins started along c. All the others leave it out. A small change in an actinide's spin doesn't show that the coupling matters little.", "The moments on plutonium are the spins alone, without the orbital moment, which opposes the spin and is usually as large or larger. The real moments on plutonium, and their order, may be quite different, or they may vanish.", "With spin–orbit coupling a gap in r²SCAN+U is usually too narrow, so it needn't be nearer the real one than the gap without."], "caution": "Some of these results are doubtful; see the notes after them.", "structure": {"cell": {"a": 6.744, "b": 9.195, "c": 7.826, "beta": 114.41}, "sites": [["Li", "4e", 0, 0.0567, 0.25], ["Ca", "4e", 0, 0.4196, 0.25], ["Pu", "4c", 0.25, 0.25, 0], ["O", "4e", 0, 0.6668, 0.25], ["O", "8f", 0.0351, 0.2032, 0.0879], ["O", "8f", 0.2475, 0.4454, 0.0987]], "relaxed_in": "r²SCAN+U (U = 1 eV on Pu)", "starting_structure": "a calculated one from the Alexandria database"}, "values": {"magnetic_order": "antiferromagnetic", "kind_of_order_is_decided_in_this_method": true, "net_moment_μB_per_formula_unit": 0.0, "site_moments_μB": {"Pu": [1.11, -1.11], "O2": [0.06, -0.06], "O3": [0.07, -0.07]}, "with_spin_orbit": {"sizes_of_spin_moments_μB": {"Pu": 1.02}}, "without_it_on_the_same_k_points": {"sizes_of_spin_moments_μB": {"Pu": 1.11}}, "list_of_orders": [{"order": "spins opposed in all of the Pu–Pu pairs at 3.97 Å and all at 5.70 Å", "energy_meV_per_magnetic_atom": -4.5}, {"order": "the ground state's order (spins opposed in all of the Pu–Pu pairs at 3.97 Å and none at 5.70 Å)", "energy_meV_per_magnetic_atom": -4.4}, {"order": "spins opposed in all of the Pu–Pu pairs at 3.97 Å and half at 5.70 Å", "energy_meV_per_magnetic_atom": -4.2}, {"order": "spins opposed in half of the Pu–Pu pairs at 3.97 Å and all at 5.70 Å", "energy_meV_per_magnetic_atom": -2.2}, {"order": "parallel spins", "energy_meV_per_magnetic_atom": 0}]}, "ground_state": {"method": "r²SCAN+U", "program": "dft", "energy_above_hull_meV_per_atom": 52}, "notes_on_the_results": {"notes": ["By their coarse meshes of k-points, the list's energies can be several meV off.", "Spins are opposed in all of the Pu–Pu pairs at 3.97 Å and in none at 5.70 Å. The spins form alternating (001) layers, 3.6 Å apart.", "This is the lowest state found from nine collinear starts. The list's distances and energies, per Pu, are from rougher runs with fewer k-points, on the structure relaxed from parallel spins. With the full k-points, and relaxed only where that promised a gain, this state lies 4.4 meV per Pu below parallel spins. Relaxing this order promised next to no gain, so its structure is the one to which the parallel start relaxed. The order that is lowest in the list has no final run to set against this one, so the pattern of the opposed spins is in doubt. The list leaves out further states, from −2.0 up.", "The electrons with a U may settle in several states, and this is the lowest that a search found in this cell."]}}